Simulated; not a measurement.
{"formula": "SrSiO3", "space_group": "Pm-3m", "property": "point defect", "of": {"defect": "F on O's site"}, "method": {"name": "r²SCAN supercell at one k-point, searched from several starting structures in PBEsol, corrected for its size, and set against HSE06's band edges", "program": "VASP 6.6.1, with our DFT code for the band edges and the permittivity, and pydefect 0.10.1 for the correction"}, "notes": ["Charges from +1 to −1 were calculated, in a supercell of 80 atoms whose images lie 10.3 Å apart. There, at one mean-value k-point, away from Γ, VASP relaxed eight defect structures with PBEsol, and then, with r²SCAN, the best at each charge that the defect held. A relaxation stops, often at its first step in the second functional, once it is predicted to gain under 4 meV more in the first or 8 meV in the second, and that gain is counted. One that runs out of steps may have up to 50 meV left. The size correction (after Kumagai and Oba) uses a static permittivity of 21.", "The remaining notes are on the crystal's structure and ground state.", "The gap in r²SCAN is typically 20 to 30% too narrow, by our tests."], "caution": "Some of these results are doubtful; see the notes after them.", "values": {"host_band_gap_eV": 4.71, "stable_charges": [1, 0], "further_charges_may_be_stable": true, "transition_levels": [{"charges": "+1/0", "above_valence_band_eV": null, "below_conduction_band_eV": null}], "formation_energy_with_fermi_level_at_valence_band_top_eV": {"+1": -2.42, "0": null}, "formation_energy_with_fermi_level_in_mid_gap_eV": -0.06, "growth_for_these_energies": {"favours_the_defect": "most", "chemical_potentials_from_elements_at_0_K_eV": {"F": -5.29, "O": -4.53}, "in_equilibrium_with": ["the phases into which the crystal would decompose, in its place", "elemental Si", "solid SiO₂ from the Materials Project", "solid Sr₂SiO₄ from the Materials Project", "solid Sr₄Si₂O₇F₂ (structure by analogy)"]}, "unpaired_electrons": {"+1": 0, "0": 1}}, "structure": {"cell": {"a": 3.658}, "sites": [["Sr", "1a", 0, 0, 0], ["Si", "1b", 0.5, 0.5, 0.5], ["O", "3c", 0, 0.5, 0.5]], "relaxed_in": "r²SCAN", "starting_structure": "a calculated one from the Materials Project"}, "ground_state": {"method": "r²SCAN", "program": "our DFT code", "energy_above_hull_meV_per_atom": 278, "magnetic_order": "none"}, "notes_on_the_results": {"notes": ["Aligned by the mean electrostatic potential, HSE06's valence-band top lies 0.89 eV below r²SCAN's, and its conduction-band bottom 0.08 eV above r²SCAN's, whose gap is 3.74 eV with the supercell's settings. Unless it is said below, a deep level stays put while those edges move, so its depth changes by that edge's shift.", "It isn't known whether the defect can turn negative.", "At a charge of +1, it has 2 Si at 1.98 to 2.07 Å and 4 Sr at 2.60 Å, where O had 2 Si at 1.83 Å and 4 Sr at 2.59 Å. At a charge of 0 the defect has the localised electron. 39% of its orbital is on one Si, with 29% in all on four O nearby. The Si's 5 bonds to O, of 1.71 to 1.81 Å, change by between −0.04 and +0.12 Å, and its bond to F, of 1.98 Å, lengthens by 0.39 Å. Another bond of 2.07 Å, between one F and one Si, shortens by 0.36 Å.", "These energies put the crystal 222 meV per atom above its competing phases of other formulas, so it is taken as level with them, which narrows the chemical potentials' range or fixes them.", "At a charge of −1 the extra electrons spread widely from each of the search's usual starting structures that settled in PBEsol, whose conduction band lies too low. So two distorted starting structures were relaxed again at a k-point where that band lies 0.96 eV higher. The lowest structure that kept those electrons localised was relaxed in r²SCAN at the usual k-point, and kept them there too.", "These further numbers aren't settled. The distortion that traps the electron costs 1.79 eV, so that its light would peak at 2.84 eV.", "At a charge of 0 the electron is loosely trapped. In our tests such ones came out up to 1.1 eV deeper than in HSE06, so that charge's energy and levels aren't settled.", "These numbers aren't settled, and are only for information. With the Fermi level at the valence-band top, the formation energy came out at 2.21 eV at a charge of 0. A localised carrier's energy is from an orbital of the distorted cell without it, and moves with its band edge from r²SCAN to HSE06. Counted from the valence-band top, the runs put the level (+1/0) at 4.62 eV.", "With the Fermi level at the valence-band top, the formation energy is 8.29 eV at a charge of −1. By these runs that charge is never stable, and in a larger cell the defect may not keep it.", "F₂ and O₂ are taken as no richer than at 1000 K and 1 bar, and all else is at 0 K. With the Fermi level less than 2.42 eV above the valence-band top its energy is below zero, so it would form until it had pushed the Fermi level back. No growth is in equilibrium with so unstable a crystal. Its own atoms' chemical potentials are on average 0.22 eV higher than those that are used, and one element's may be many times that, which would shift the formation energies, but not the levels.", "Only the nearest neighbours are listed, so longer bonds may be left out. HSE06 often makes so wide a gap too narrow, by a few tenths of an eV or, in the widest, by over 2 eV, so levels may lie further from one edge or both than is given, and one just inside the true gap may be missed. The edges' error also passes into the formation energies of charged states, and of those with a shallow or localised carrier.", "The remaining notes are on the crystal's structure and ground state.", "The crystal lies 278 meV per atom above another structure of this formula, a measured one (COD 2006166) in space group C2/c."], "on_the_method": {"known_error": "Twenty donors' levels were 0.15 eV from measured ones on average, but the seven deeper than 0.1 eV were 0.4 off and the worst 1.4; formation energies were 0.5 eV off for Schottky and Frenkel pairs, nearly all in halides, and a like calculation of neutral oxygen vacancies was 0.8 eV off."}}, "run_times": {"this_property": ["Our DFT code, r²SCAN single point (5 atoms, 256 k-points): 5 s on 4 vCPUs (Intel Xeon Platinum 8259CL).", "Our DFT code, HSE06 single point with band energies (5 atoms, 5×5×5 k-mesh, bands at 1 k-point): 6 s on 16 vCPUs (AMD EPYC).", "Our DFT code, r²SCAN single point with band energies (5 atoms, 500 k-points, bands at 4 k-points): 5 s on 4 vCPUs (AMD EPYC).", "Our DFT code, r²SCAN DFPT Γ-point phonons, permittivity and Born charges with their ground state (5 atoms, 256 k-points, further k-points of its own for the field's response): 11 s on 4 vCPUs (AMD EPYC).", "pydefect, finite-size charge corrections, 11 runs: 2 s each on 4 vCPUs (Intel Xeon), summing to 22 s.", "Its runs, timed or not, include those on the perfect crystal, and any on an element, but not those behind its hull of competing phases."]}}